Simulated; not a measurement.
{"formula": "HfV2H4", "space_group": "I4_1/a", "property": "plasma frequency and Fermi velocity", "method": {"name": "r²SCAN", "program": "The DFT code and BoltzTraP2 26.3.1", "known_error": "In our tests on 28 metals, its plasma frequencies missed the measured ones by 13% in the median and were mostly too high, most of all in the magnets Fe and FeSn, at 1.7 and 2.6 times the measured."}, "notes": ["BoltzTraP2 interpolated the bands from 657 irreducible k-points. The sums over the Fermi surface are at 300 K, without spin–orbit coupling. The plasma frequency is Drude's, unscreened. All electrons are taken to have one mean free path λ, which isn't calculated. Correlations that make electrons heavier are left out."], "values": {"plasma_frequency_eV": 3.13, "rms_fermi_velocity_1e5_m_per_s": 2.64, "resistivity_times_mean_free_path_1e-16_ohm_m2": 14.4, "lowest_plasma_frequency_eV": 2.83, "highest_plasma_frequency_eV": 3.27, "resistivity_times_mean_free_path_along_best_axis_1e-16_ohm_m2": 13.1, "resistivity_times_mean_free_path_along_worst_axis_1e-16_ohm_m2": 17.9}, "structure": {"origin_choice": 2, "cell": {"a": 5.392, "c": 7.796}, "sites": [["Hf", "4a", 0, 0.25, 0.125], ["V", "8d", 0, 0, 0.5], ["H", "16f", 0.1812, 0.067, 0.3136]], "relaxed_in": "r²SCAN", "starting_structure": "a calculated one from the Materials Project"}, "ground_state": {"method": "r²SCAN", "program": "dft", "energy_above_hull_meV_per_atom": 38, "magnetic_order": "none"}, "notes_on_the_results": {"notes": ["The plasma frequency is 3.27 eV in the ab plane and 2.83 along c, with a root mean square of 3.13. On their own k-mesh, these sums have 0.43 states per eV and atom at the Fermi level.", "The resistivity times λ is 13.1 × 10⁻¹⁶ Ω m² in the ab plane and 17.9 along c, with a harmonic mean of 14.4."]}, "run_times": {"this_property": ["r²SCAN single point with band energies, 5 runs (14 atoms, 400 k-points): from 9 s (bands at 105 k-points) to 19 s (bands at 657 k-points) on 16 vCPUs (AMD EPYC), summing to 60 s.", "BoltzTraP2, band interpolation and Boltzmann transport, 3 runs (14 atoms, 6 bands): from 4 s (105 irreducible k-points) to 7 s (657 irreducible k-points) on 4 vCPUs (AMD EPYC), summing to 15 s.", "Together these used 17 vCPU-minutes."]}}